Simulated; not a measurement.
{"series": "H at the N vacancy of GaN in a stack of Si₃N₄ on the polar faces of GaN, by its depth at interface 1, the Ga face, (0001), of GaN under Si₃N₄", "what_changes": "its depth, and with it the local bonds and strain, which differ from site to site", "about": "These values are gathered from the members' own records, and the series may have further members that aren't given here. A pair of members is compared in the methods that have both. The methods disagree on it if two put it in opposite orders, each by more than any stated margin, and it's otherwise too close to tell if one is within that margin. Signs are counted likewise. A percentage is null where the mean size is within the margin. Agreement between methods doesn't show that they're right.", "quantities": [{"quantity": "the binding energy against the free atoms or radicals, in eV, with the Fermi level at mid-gap in GaN", "methods_and_checks": ["Plane-wave PAW DFT, with waves that fade out about a cutoff of 510 eV and end at 561, the one k-point (¼, ¼, ¼) and 0.01 eV of Gaussian smearing. The meta-GGA r²SCAN and the screened hybrid HSE06 each relaxed all the atoms, at a fixed lattice. The learned potential PET-MAD proposed the forms. Each defect is in its lowest held charge, and a group such as OH is whole unless a note says otherwise. A layer's band edges are calculated apart, in the same functional on a k-mesh, and lined up by the potential at its inner atoms. They are the bulk material's, and lack a thin layer's confinement, though a monolayer's are those of the lone sheet. A crystal's have r²SCAN's shift from spin–orbit coupling, which nothing else has, and a glass's lie in the tails of its bands. Against 10 measured activation energies of H₂'s reaction with dangling bonds and of the H's loss, with zero-point terms, HSE06 was 0.35 eV off on average (16% of their size). That missed our marks, but beat predicting no change between like cases. The others' mean misses were: HISS 0.36 eV (17%), r²SCAN 0.39 eV (18%). At the Si and Ge of a channel, its barriers counted from H₂ in the gas were on average 0.33 eV too low (21%), and its energies to free an H atom 0.48 eV too high (18%). Some of the measured barriers count from H₂ dissolved in the oxide, which could move that first error by 0.1 eV (6%) either way. Those are all in Si, SiGe, SiC or SiO₂, and no other material's, passivant's or step's energy was checked. r²SCAN's anharmonic X–H stretches were on average 2.6% from 12 measured ones, some of them on free surfaces. That failed our check, as it did no better between like cases than predicting no change. Against 10 measured levels of dangling bonds at Si and SiC under SiO₂, HSE06 was 0.58 eV off on average (28% of the gap). That failed our check, as it did no better between like cases than predicting no change. On Si its +1/0 levels were on average 0.31 eV too low (28%), and its 0/−1 levels 0.13 eV too high (12%). On SiC those of a C adatom over a second-layer C, which may not be the measured centre, were 2.01 eV too high (62%). On the hollow site, which was tried afterwards, its +1/0 level was 0.43 eV too low (13%), and its 0/−1 level 0.92 eV too high (28%). Against 46 measured levels of main-group defects in bulk crystals, placed in the middle of such stacks' channels, HSE06 gave a value for 43, and was 0.13 eV off on average (7% of the gap). That missed our marks, but beat predicting no change between like cases. Against 24 measured levels of transition metals placed likewise, HSE06 was 0.18 eV off on average (13% of the gap). That passed our check. Against 9 measured levels in insulators, which are less surely assigned, HSE06 gave a value for 7, and was 0.54 eV off on average (8% of the insulator's calculated gap), mostly too low. That missed our marks, but beat predicting no change between like cases. Against 36 measured valence offsets at insulators, HSE06 was 0.73 eV off on average (36% of their size), mostly too low. That missed our marks, but beat predicting no change between like cases. HSE06's isotropic hyperfine couplings were a median of 22% from 9 measured ones. That missed our marks, but beat predicting no change between like cases. For Si₃N₄ on the polar faces of GaN, the HSE06 barrier for holes from amorphous Si₃N₄ into GaN, at its (0001) face, is 0.10 eV (23%) over the median of 4 laboratories' measurements, which span 1.6 eV. For Si₃N₄ on the polar faces of GaN, the HSE06 barrier for holes from GaN into amorphous Si₃N₄, at its (000-1) face, is 0.51 eV (11% of the latter layer's calculated gap) under the median of 2 laboratories' measurements. At the nitride's K centre (a dangling bond on Si with three N behind it), HSE06 had the neutral's spin on that Si, as measured, at 6 of 6 sites, and the measured negative U at 2 of 6 sites (with no value at 1). The mean of its two levels was 1.22 eV too low (27% of the gap). This is no independent check. "], "members": [{"member": "at a depth of 1.4 Å (N133, which was bonded to four Ga)", "note": "At mid-gap HSE06 has the charge +1 when bare, and +2 with the passivant. In HSE06's charge +4 the passivant has left the vacancy's neighbours, and bonds only to N253. That charge's energies and levels are those of the open vacancy with the passivant beside it. In HSE06's charge +3 the passivant has left the vacancy's neighbours, and bonds only to N253. That charge's energies and levels are those of the open vacancy with the passivant beside it. In HSE06's charge +2 the passivant has left the vacancy's neighbours, and bonds only to N243. That charge's energies and levels are those of the open vacancy with the passivant beside it. In HSE06's charge +1 the passivant has left the vacancy's neighbours, and bonds only to N253. The vacancy has itself moved or spread, so that charge's energies and levels include a rearrangement. In HSE06's charge 0 the passivant has left the vacancy's neighbours, and bonds only to N253. The vacancy has itself moved or spread, so that charge's energies and levels include a rearrangement. In HSE06's charge −1 the passivant has left the vacancy's neighbours, and bonds only to N253. The vacancy has itself moved or spread, so that charge's energies and levels include a rearrangement. In HSE06's charge −2 the passivant has left the vacancy's neighbours, and bonds only to N253. The vacancy has itself moved or spread, so that charge's energies and levels include a rearrangement. Bare: In HSE06's charge −1 and −3 the form given has rebonded, so that the defect left the site at which it was made, or spread into the glass. A level to a charge that stayed includes that rearrangement, which needn't be undone when the carrier returns. With the passivant: In HSE06's charge +1, 0, −1 and −2 the form given has rebonded, so that the defect left the site at which it was made, or spread into the glass. A level to a charge that stayed includes that rearrangement, which needn't be undone when the carrier returns.", "HSE06": 2.83, "HISS": 2.82, "r²SCAN": 2.71}, {"member": "at a depth of 3.9 Å (N104, which was bonded to four Ga)", "note": "At mid-gap HSE06 has the charge +1 when bare, and +2 with the passivant. In HSE06's charge +2 the passivant is beyond a covalent bond's length from every atom of the stack.", "HSE06": 2.13, "HISS": 2.26, "r²SCAN": 2.1}, {"member": "at a depth of 6.5 Å (N71, which was bonded to four Ga)", "note": "At mid-gap HSE06 has the charge +1 when bare, and +2 with the passivant. In HSE06's charge +2 the passivant is beyond a covalent bond's length from every atom of the stack.", "HSE06": 2.0, "HISS": 2.11, "r²SCAN": 1.96}], "agreement": {"margin": 0.05, "all methods": {"on_each_member's_sign": {"agree": 3, "disagree": 0}, "on_each_pair's_order": {"agree": 3, "disagree": 0}}, "HISS against HSE06": {"on_each_member's_sign": {"agree": 3, "disagree": 0}, "on_each_pair's_order": {"agree": 3, "disagree": 0}, "mean_difference": 0.0767, "mean_absolute_difference_as_percent_of_the_mean_size": 3.6, "mean_absolute_difference_in_changes_between_members_as_percent_of_their_mean_size": 16.9}, "r²SCAN against HSE06": {"on_each_member's_sign": {"agree": 3, "disagree": 0}, "on_each_pair's_order": {"agree": 3, "disagree": 0}, "mean_difference": -0.0633, "mean_absolute_difference_as_percent_of_the_mean_size": 2.7, "mean_absolute_difference_in_changes_between_members_as_percent_of_their_mean_size": 10.8}}}, {"quantity": "the energy that passivation takes up, in eV, with atoms exchanged with their elements and the Fermi level at mid-gap in GaN", "methods_and_checks": ["Plane-wave PAW DFT, with waves that fade out about a cutoff of 510 eV and end at 561, the one k-point (¼, ¼, ¼) and 0.01 eV of Gaussian smearing. The meta-GGA r²SCAN and the screened hybrid HSE06 each relaxed all the atoms, at a fixed lattice. The learned potential PET-MAD proposed the forms. Each defect is in its lowest held charge, and a group such as OH is whole unless a note says otherwise. A layer's band edges are calculated apart, in the same functional on a k-mesh, and lined up by the potential at its inner atoms. They are the bulk material's, and lack a thin layer's confinement, though a monolayer's are those of the lone sheet. A crystal's have r²SCAN's shift from spin–orbit coupling, which nothing else has, and a glass's lie in the tails of its bands. Against 10 measured activation energies of H₂'s reaction with dangling bonds and of the H's loss, with zero-point terms, HSE06 was 0.35 eV off on average (16% of their size). That missed our marks, but beat predicting no change between like cases. The others' mean misses were: HISS 0.36 eV (17%), r²SCAN 0.39 eV (18%). At the Si and Ge of a channel, its barriers counted from H₂ in the gas were on average 0.33 eV too low (21%), and its energies to free an H atom 0.48 eV too high (18%). Some of the measured barriers count from H₂ dissolved in the oxide, which could move that first error by 0.1 eV (6%) either way. Those are all in Si, SiGe, SiC or SiO₂, and no other material's, passivant's or step's energy was checked. r²SCAN's anharmonic X–H stretches were on average 2.6% from 12 measured ones, some of them on free surfaces. That failed our check, as it did no better between like cases than predicting no change. Against 10 measured levels of dangling bonds at Si and SiC under SiO₂, HSE06 was 0.58 eV off on average (28% of the gap). That failed our check, as it did no better between like cases than predicting no change. On Si its +1/0 levels were on average 0.31 eV too low (28%), and its 0/−1 levels 0.13 eV too high (12%). On SiC those of a C adatom over a second-layer C, which may not be the measured centre, were 2.01 eV too high (62%). On the hollow site, which was tried afterwards, its +1/0 level was 0.43 eV too low (13%), and its 0/−1 level 0.92 eV too high (28%). Against 46 measured levels of main-group defects in bulk crystals, placed in the middle of such stacks' channels, HSE06 gave a value for 43, and was 0.13 eV off on average (7% of the gap). That missed our marks, but beat predicting no change between like cases. Against 24 measured levels of transition metals placed likewise, HSE06 was 0.18 eV off on average (13% of the gap). That passed our check. Against 9 measured levels in insulators, which are less surely assigned, HSE06 gave a value for 7, and was 0.54 eV off on average (8% of the insulator's calculated gap), mostly too low. That missed our marks, but beat predicting no change between like cases. Against 36 measured valence offsets at insulators, HSE06 was 0.73 eV off on average (36% of their size), mostly too low. That missed our marks, but beat predicting no change between like cases. HSE06's isotropic hyperfine couplings were a median of 22% from 9 measured ones. That missed our marks, but beat predicting no change between like cases. For Si₃N₄ on the polar faces of GaN, the HSE06 barrier for holes from amorphous Si₃N₄ into GaN, at its (0001) face, is 0.10 eV (23%) over the median of 4 laboratories' measurements, which span 1.6 eV. For Si₃N₄ on the polar faces of GaN, the HSE06 barrier for holes from GaN into amorphous Si₃N₄, at its (000-1) face, is 0.51 eV (11% of the latter layer's calculated gap) under the median of 2 laboratories' measurements. At the nitride's K centre (a dangling bond on Si with three N behind it), HSE06 had the neutral's spin on that Si, as measured, at 6 of 6 sites, and the measured negative U at 2 of 6 sites (with no value at 1). The mean of its two levels was 1.22 eV too low (27% of the gap). This is no independent check. "], "members": [{"member": "at a depth of 1.4 Å (N133, which was bonded to four Ga)", "note": "At mid-gap HSE06 has the charge +1 when bare, and +2 with the passivant. In HSE06's charge +4 the passivant has left the vacancy's neighbours, and bonds only to N253. That charge's energies and levels are those of the open vacancy with the passivant beside it. In HSE06's charge +3 the passivant has left the vacancy's neighbours, and bonds only to N253. That charge's energies and levels are those of the open vacancy with the passivant beside it. In HSE06's charge +2 the passivant has left the vacancy's neighbours, and bonds only to N243. That charge's energies and levels are those of the open vacancy with the passivant beside it. In HSE06's charge +1 the passivant has left the vacancy's neighbours, and bonds only to N253. The vacancy has itself moved or spread, so that charge's energies and levels include a rearrangement. In HSE06's charge 0 the passivant has left the vacancy's neighbours, and bonds only to N253. The vacancy has itself moved or spread, so that charge's energies and levels include a rearrangement. In HSE06's charge −1 the passivant has left the vacancy's neighbours, and bonds only to N253. The vacancy has itself moved or spread, so that charge's energies and levels include a rearrangement. In HSE06's charge −2 the passivant has left the vacancy's neighbours, and bonds only to N253. The vacancy has itself moved or spread, so that charge's energies and levels include a rearrangement. Bare: In HSE06's charge −1 and −3 the form given has rebonded, so that the defect left the site at which it was made, or spread into the glass. A level to a charge that stayed includes that rearrangement, which needn't be undone when the carrier returns. With the passivant: In HSE06's charge +1, 0, −1 and −2 the form given has rebonded, so that the defect left the site at which it was made, or spread into the glass. A level to a charge that stayed includes that rearrangement, which needn't be undone when the carrier returns.", "HSE06": -0.56, "HISS": -0.55, "r²SCAN": -0.38}, {"member": "at a depth of 3.9 Å (N104, which was bonded to four Ga)", "note": "At mid-gap HSE06 has the charge +1 when bare, and +2 with the passivant. In HSE06's charge +2 the passivant is beyond a covalent bond's length from every atom of the stack.", "HSE06": 0.13, "HISS": 0.0, "r²SCAN": 0.24}, {"member": "at a depth of 6.5 Å (N71, which was bonded to four Ga)", "note": "At mid-gap HSE06 has the charge +1 when bare, and +2 with the passivant. In HSE06's charge +2 the passivant is beyond a covalent bond's length from every atom of the stack.", "HSE06": 0.27, "HISS": 0.15, "r²SCAN": 0.38}], "agreement": {"margin": 0.05, "all methods": {"on_each_member's_sign": {"agree": 2, "disagree": 0, "too_close_to_tell": 1}, "on_each_pair's_order": {"agree": 3, "disagree": 0}}, "HISS against HSE06": {"on_each_member's_sign": {"agree": 2, "disagree": 0, "too_close_to_tell": 1}, "on_each_pair's_order": {"agree": 3, "disagree": 0}, "mean_difference": -0.08, "mean_absolute_difference_as_percent_of_the_mean_size": 27.1, "mean_absolute_difference_in_changes_between_members_as_percent_of_their_mean_size": 16.9}, "r²SCAN against HSE06": {"on_each_member's_sign": {"agree": 3, "disagree": 0}, "on_each_pair's_order": {"agree": 3, "disagree": 0}, "mean_difference": 0.133, "mean_absolute_difference_as_percent_of_the_mean_size": 41.7, "mean_absolute_difference_in_changes_between_members_as_percent_of_their_mean_size": 8.4}}}, {"quantity": "the level +2/+1 with the passivant, in eV over the valence edge of GaN", "methods_and_checks": ["Plane-wave PAW DFT, with waves that fade out about a cutoff of 510 eV and end at 561, the one k-point (¼, ¼, ¼) and 0.01 eV of Gaussian smearing. The meta-GGA r²SCAN and the screened hybrid HSE06 each relaxed all the atoms, at a fixed lattice. The learned potential PET-MAD proposed the forms. Each defect is in its lowest held charge, and a group such as OH is whole unless a note says otherwise. A layer's band edges are calculated apart, in the same functional on a k-mesh, and lined up by the potential at its inner atoms. They are the bulk material's, and lack a thin layer's confinement, though a monolayer's are those of the lone sheet. A crystal's have r²SCAN's shift from spin–orbit coupling, which nothing else has, and a glass's lie in the tails of its bands. Against 10 measured activation energies of H₂'s reaction with dangling bonds and of the H's loss, with zero-point terms, HSE06 was 0.35 eV off on average (16% of their size). That missed our marks, but beat predicting no change between like cases. The others' mean misses were: HISS 0.36 eV (17%), r²SCAN 0.39 eV (18%). At the Si and Ge of a channel, its barriers counted from H₂ in the gas were on average 0.33 eV too low (21%), and its energies to free an H atom 0.48 eV too high (18%). Some of the measured barriers count from H₂ dissolved in the oxide, which could move that first error by 0.1 eV (6%) either way. Those are all in Si, SiGe, SiC or SiO₂, and no other material's, passivant's or step's energy was checked. r²SCAN's anharmonic X–H stretches were on average 2.6% from 12 measured ones, some of them on free surfaces. That failed our check, as it did no better between like cases than predicting no change. Against 10 measured levels of dangling bonds at Si and SiC under SiO₂, HSE06 was 0.58 eV off on average (28% of the gap). That failed our check, as it did no better between like cases than predicting no change. On Si its +1/0 levels were on average 0.31 eV too low (28%), and its 0/−1 levels 0.13 eV too high (12%). On SiC those of a C adatom over a second-layer C, which may not be the measured centre, were 2.01 eV too high (62%). On the hollow site, which was tried afterwards, its +1/0 level was 0.43 eV too low (13%), and its 0/−1 level 0.92 eV too high (28%). Against 46 measured levels of main-group defects in bulk crystals, placed in the middle of such stacks' channels, HSE06 gave a value for 43, and was 0.13 eV off on average (7% of the gap). That missed our marks, but beat predicting no change between like cases. Against 24 measured levels of transition metals placed likewise, HSE06 was 0.18 eV off on average (13% of the gap). That passed our check. Against 9 measured levels in insulators, which are less surely assigned, HSE06 gave a value for 7, and was 0.54 eV off on average (8% of the insulator's calculated gap), mostly too low. That missed our marks, but beat predicting no change between like cases. Against 36 measured valence offsets at insulators, HSE06 was 0.73 eV off on average (36% of their size), mostly too low. That missed our marks, but beat predicting no change between like cases. HSE06's isotropic hyperfine couplings were a median of 22% from 9 measured ones. That missed our marks, but beat predicting no change between like cases. For Si₃N₄ on the polar faces of GaN, the HSE06 barrier for holes from amorphous Si₃N₄ into GaN, at its (0001) face, is 0.10 eV (23%) over the median of 4 laboratories' measurements, which span 1.6 eV. For Si₃N₄ on the polar faces of GaN, the HSE06 barrier for holes from GaN into amorphous Si₃N₄, at its (000-1) face, is 0.51 eV (11% of the latter layer's calculated gap) under the median of 2 laboratories' measurements. At the nitride's K centre (a dangling bond on Si with three N behind it), HSE06 had the neutral's spin on that Si, as measured, at 6 of 6 sites, and the measured negative U at 2 of 6 sites (with no value at 1). The mean of its two levels was 1.22 eV too low (27% of the gap). This is no independent check. "], "members": [{"member": "at a depth of 1.4 Å (N133, which was bonded to four Ga)", "note": "In HSE06's charge +4 the passivant has left the vacancy's neighbours, and bonds only to N253. That charge's energies and levels are those of the open vacancy with the passivant beside it. In HSE06's charge +3 the passivant has left the vacancy's neighbours, and bonds only to N253. That charge's energies and levels are those of the open vacancy with the passivant beside it. In HSE06's charge +2 the passivant has left the vacancy's neighbours, and bonds only to N243. That charge's energies and levels are those of the open vacancy with the passivant beside it. In HSE06's charge +1 the passivant has left the vacancy's neighbours, and bonds only to N253. The vacancy has itself moved or spread, so that charge's energies and levels include a rearrangement. In HSE06's charge 0 the passivant has left the vacancy's neighbours, and bonds only to N253. The vacancy has itself moved or spread, so that charge's energies and levels include a rearrangement. In HSE06's charge −1 the passivant has left the vacancy's neighbours, and bonds only to N253. The vacancy has itself moved or spread, so that charge's energies and levels include a rearrangement. In HSE06's charge −2 the passivant has left the vacancy's neighbours, and bonds only to N253. The vacancy has itself moved or spread, so that charge's energies and levels include a rearrangement. Bare: In HSE06's charge −1 and −3 the form given has rebonded, so that the defect left the site at which it was made, or spread into the glass. A level to a charge that stayed includes that rearrangement, which needn't be undone when the carrier returns. With the passivant: In HSE06's charge +1, 0, −1 and −2 the form given has rebonded, so that the defect left the site at which it was made, or spread into the glass. A level to a charge that stayed includes that rearrangement, which needn't be undone when the carrier returns.", "HSE06": 1.99, "HISS": 2.31, "TASK": 1.6, "r²SCAN": 1.35}, {"member": "at a depth of 3.9 Å (N104, which was bonded to four Ga)", "note": "In HSE06 these two charges are never the lowest together. In HSE06's charge +2 the passivant is beyond a covalent bond's length from every atom of the stack.", "HSE06": 2.35, "HISS": 2.83, "TASK": 1.97, "r²SCAN": 1.71}, {"member": "at a depth of 6.5 Å (N71, which was bonded to four Ga)", "note": "In HSE06 these two charges are never the lowest together. In HSE06's charge +2 the passivant is beyond a covalent bond's length from every atom of the stack.", "HSE06": 2.44, "HISS": 2.9, "TASK": 2.03, "r²SCAN": 1.8}], "agreement": {"margin": 0.05, "HISS against HSE06": {"on_each_member's_sign": {"agree": 3, "disagree": 0}, "on_each_pair's_order": {"agree": 3, "disagree": 0}, "mean_difference": 0.42, "mean_absolute_difference_as_percent_of_the_mean_size": 18.6, "mean_absolute_difference_in_changes_between_members_as_percent_of_their_mean_size": 35.6}, "TASK against HSE06": {"on_each_member's_sign": {"agree": 3, "disagree": 0}, "on_each_pair's_order": {"agree": 3, "disagree": 0}, "mean_difference": -0.393, "mean_absolute_difference_as_percent_of_the_mean_size": 17.4, "mean_absolute_difference_in_changes_between_members_as_percent_of_their_mean_size": 6.7}, "r²SCAN against HSE06": {"on_each_member's_sign": {"agree": 3, "disagree": 0}, "on_each_pair's_order": {"agree": 3, "disagree": 0}, "mean_difference": -0.64, "mean_absolute_difference_as_percent_of_the_mean_size": 28.3, "mean_absolute_difference_in_changes_between_members_as_percent_of_their_mean_size": 0.0}}}, {"quantity": "the level +1/0 with the passivant, in eV over the valence edge of GaN", "methods_and_checks": ["Plane-wave PAW DFT, with waves that fade out about a cutoff of 510 eV and end at 561, the one k-point (¼, ¼, ¼) and 0.01 eV of Gaussian smearing. The meta-GGA r²SCAN and the screened hybrid HSE06 each relaxed all the atoms, at a fixed lattice. The learned potential PET-MAD proposed the forms. Each defect is in its lowest held charge, and a group such as OH is whole unless a note says otherwise. A layer's band edges are calculated apart, in the same functional on a k-mesh, and lined up by the potential at its inner atoms. They are the bulk material's, and lack a thin layer's confinement, though a monolayer's are those of the lone sheet. A crystal's have r²SCAN's shift from spin–orbit coupling, which nothing else has, and a glass's lie in the tails of its bands. Against 10 measured activation energies of H₂'s reaction with dangling bonds and of the H's loss, with zero-point terms, HSE06 was 0.35 eV off on average (16% of their size). That missed our marks, but beat predicting no change between like cases. The others' mean misses were: HISS 0.36 eV (17%), r²SCAN 0.39 eV (18%). At the Si and Ge of a channel, its barriers counted from H₂ in the gas were on average 0.33 eV too low (21%), and its energies to free an H atom 0.48 eV too high (18%). Some of the measured barriers count from H₂ dissolved in the oxide, which could move that first error by 0.1 eV (6%) either way. Those are all in Si, SiGe, SiC or SiO₂, and no other material's, passivant's or step's energy was checked. r²SCAN's anharmonic X–H stretches were on average 2.6% from 12 measured ones, some of them on free surfaces. That failed our check, as it did no better between like cases than predicting no change. Against 10 measured levels of dangling bonds at Si and SiC under SiO₂, HSE06 was 0.58 eV off on average (28% of the gap). That failed our check, as it did no better between like cases than predicting no change. On Si its +1/0 levels were on average 0.31 eV too low (28%), and its 0/−1 levels 0.13 eV too high (12%). On SiC those of a C adatom over a second-layer C, which may not be the measured centre, were 2.01 eV too high (62%). On the hollow site, which was tried afterwards, its +1/0 level was 0.43 eV too low (13%), and its 0/−1 level 0.92 eV too high (28%). Against 46 measured levels of main-group defects in bulk crystals, placed in the middle of such stacks' channels, HSE06 gave a value for 43, and was 0.13 eV off on average (7% of the gap). That missed our marks, but beat predicting no change between like cases. Against 24 measured levels of transition metals placed likewise, HSE06 was 0.18 eV off on average (13% of the gap). That passed our check. Against 9 measured levels in insulators, which are less surely assigned, HSE06 gave a value for 7, and was 0.54 eV off on average (8% of the insulator's calculated gap), mostly too low. That missed our marks, but beat predicting no change between like cases. Against 36 measured valence offsets at insulators, HSE06 was 0.73 eV off on average (36% of their size), mostly too low. That missed our marks, but beat predicting no change between like cases. HSE06's isotropic hyperfine couplings were a median of 22% from 9 measured ones. That missed our marks, but beat predicting no change between like cases. For Si₃N₄ on the polar faces of GaN, the HSE06 barrier for holes from amorphous Si₃N₄ into GaN, at its (0001) face, is 0.10 eV (23%) over the median of 4 laboratories' measurements, which span 1.6 eV. For Si₃N₄ on the polar faces of GaN, the HSE06 barrier for holes from GaN into amorphous Si₃N₄, at its (000-1) face, is 0.51 eV (11% of the latter layer's calculated gap) under the median of 2 laboratories' measurements. At the nitride's K centre (a dangling bond on Si with three N behind it), HSE06 had the neutral's spin on that Si, as measured, at 6 of 6 sites, and the measured negative U at 2 of 6 sites (with no value at 1). The mean of its two levels was 1.22 eV too low (27% of the gap). This is no independent check. "], "members": [{"member": "at a depth of 1.4 Å (N133, which was bonded to four Ga)", "note": "In HSE06's charge +4 the passivant has left the vacancy's neighbours, and bonds only to N253. That charge's energies and levels are those of the open vacancy with the passivant beside it. In HSE06's charge +3 the passivant has left the vacancy's neighbours, and bonds only to N253. That charge's energies and levels are those of the open vacancy with the passivant beside it. In HSE06's charge +2 the passivant has left the vacancy's neighbours, and bonds only to N243. That charge's energies and levels are those of the open vacancy with the passivant beside it. In HSE06's charge +1 the passivant has left the vacancy's neighbours, and bonds only to N253. The vacancy has itself moved or spread, so that charge's energies and levels include a rearrangement. In HSE06's charge 0 the passivant has left the vacancy's neighbours, and bonds only to N253. The vacancy has itself moved or spread, so that charge's energies and levels include a rearrangement. In HSE06's charge −1 the passivant has left the vacancy's neighbours, and bonds only to N253. The vacancy has itself moved or spread, so that charge's energies and levels include a rearrangement. In HSE06's charge −2 the passivant has left the vacancy's neighbours, and bonds only to N253. The vacancy has itself moved or spread, so that charge's energies and levels include a rearrangement. Bare: In HSE06's charge −1 and −3 the form given has rebonded, so that the defect left the site at which it was made, or spread into the glass. A level to a charge that stayed includes that rearrangement, which needn't be undone when the carrier returns. With the passivant: In HSE06's charge +1, 0, −1 and −2 the form given has rebonded, so that the defect left the site at which it was made, or spread into the glass. A level to a charge that stayed includes that rearrangement, which needn't be undone when the carrier returns.", "HSE06": 2.17, "HISS": 2.7, "TASK": 1.7, "r²SCAN": 1.61}, {"member": "at a depth of 3.9 Å (N104, which was bonded to four Ga)", "note": "In HSE06 these two charges are never the lowest together. In HSE06's charge +2 the passivant is beyond a covalent bond's length from every atom of the stack.", "HSE06": 1.8, "HISS": 2.27, "TASK": 1.32, "r²SCAN": 1.24}, {"member": "at a depth of 6.5 Å (N71, which was bonded to four Ga)", "note": "In HSE06 these two charges are never the lowest together. In HSE06's charge +2 the passivant is beyond a covalent bond's length from every atom of the stack.", "HSE06": 1.97, "HISS": 2.4, "TASK": 1.5, "r²SCAN": 1.41}], "agreement": {"margin": 0.05, "HISS against HSE06": {"on_each_member's_sign": {"agree": 3, "disagree": 0}, "on_each_pair's_order": {"agree": 3, "disagree": 0}, "mean_difference": 0.477, "mean_absolute_difference_as_percent_of_the_mean_size": 24.1, "mean_absolute_difference_in_changes_between_members_as_percent_of_their_mean_size": 27.0}, "TASK against HSE06": {"on_each_member's_sign": {"agree": 3, "disagree": 0}, "on_each_pair's_order": {"agree": 3, "disagree": 0}, "mean_difference": -0.473, "mean_absolute_difference_as_percent_of_the_mean_size": 23.9, "mean_absolute_difference_in_changes_between_members_as_percent_of_their_mean_size": 2.7}, "r²SCAN against HSE06": {"on_each_member's_sign": {"agree": 3, "disagree": 0}, "on_each_pair's_order": {"agree": 3, "disagree": 0}, "mean_difference": -0.56, "mean_absolute_difference_as_percent_of_the_mean_size": 28.3, "mean_absolute_difference_in_changes_between_members_as_percent_of_their_mean_size": 0.0}}}, {"quantity": "the level 0/−1 with the passivant, in eV over the valence edge of GaN", "methods_and_checks": ["Plane-wave PAW DFT, with waves that fade out about a cutoff of 510 eV and end at 561, the one k-point (¼, ¼, ¼) and 0.01 eV of Gaussian smearing. The meta-GGA r²SCAN and the screened hybrid HSE06 each relaxed all the atoms, at a fixed lattice. The learned potential PET-MAD proposed the forms. Each defect is in its lowest held charge, and a group such as OH is whole unless a note says otherwise. A layer's band edges are calculated apart, in the same functional on a k-mesh, and lined up by the potential at its inner atoms. They are the bulk material's, and lack a thin layer's confinement, though a monolayer's are those of the lone sheet. A crystal's have r²SCAN's shift from spin–orbit coupling, which nothing else has, and a glass's lie in the tails of its bands. Against 10 measured activation energies of H₂'s reaction with dangling bonds and of the H's loss, with zero-point terms, HSE06 was 0.35 eV off on average (16% of their size). That missed our marks, but beat predicting no change between like cases. The others' mean misses were: HISS 0.36 eV (17%), r²SCAN 0.39 eV (18%). At the Si and Ge of a channel, its barriers counted from H₂ in the gas were on average 0.33 eV too low (21%), and its energies to free an H atom 0.48 eV too high (18%). Some of the measured barriers count from H₂ dissolved in the oxide, which could move that first error by 0.1 eV (6%) either way. Those are all in Si, SiGe, SiC or SiO₂, and no other material's, passivant's or step's energy was checked. r²SCAN's anharmonic X–H stretches were on average 2.6% from 12 measured ones, some of them on free surfaces. That failed our check, as it did no better between like cases than predicting no change. Against 10 measured levels of dangling bonds at Si and SiC under SiO₂, HSE06 was 0.58 eV off on average (28% of the gap). That failed our check, as it did no better between like cases than predicting no change. On Si its +1/0 levels were on average 0.31 eV too low (28%), and its 0/−1 levels 0.13 eV too high (12%). On SiC those of a C adatom over a second-layer C, which may not be the measured centre, were 2.01 eV too high (62%). On the hollow site, which was tried afterwards, its +1/0 level was 0.43 eV too low (13%), and its 0/−1 level 0.92 eV too high (28%). Against 46 measured levels of main-group defects in bulk crystals, placed in the middle of such stacks' channels, HSE06 gave a value for 43, and was 0.13 eV off on average (7% of the gap). That missed our marks, but beat predicting no change between like cases. Against 24 measured levels of transition metals placed likewise, HSE06 was 0.18 eV off on average (13% of the gap). That passed our check. Against 9 measured levels in insulators, which are less surely assigned, HSE06 gave a value for 7, and was 0.54 eV off on average (8% of the insulator's calculated gap), mostly too low. That missed our marks, but beat predicting no change between like cases. Against 36 measured valence offsets at insulators, HSE06 was 0.73 eV off on average (36% of their size), mostly too low. That missed our marks, but beat predicting no change between like cases. HSE06's isotropic hyperfine couplings were a median of 22% from 9 measured ones. That missed our marks, but beat predicting no change between like cases. For Si₃N₄ on the polar faces of GaN, the HSE06 barrier for holes from amorphous Si₃N₄ into GaN, at its (0001) face, is 0.10 eV (23%) over the median of 4 laboratories' measurements, which span 1.6 eV. For Si₃N₄ on the polar faces of GaN, the HSE06 barrier for holes from GaN into amorphous Si₃N₄, at its (000-1) face, is 0.51 eV (11% of the latter layer's calculated gap) under the median of 2 laboratories' measurements. At the nitride's K centre (a dangling bond on Si with three N behind it), HSE06 had the neutral's spin on that Si, as measured, at 6 of 6 sites, and the measured negative U at 2 of 6 sites (with no value at 1). The mean of its two levels was 1.22 eV too low (27% of the gap). This is no independent check. "], "members": [{"member": "at a depth of 1.4 Å (N133, which was bonded to four Ga)", "note": "In HSE06's charge +4 the passivant has left the vacancy's neighbours, and bonds only to N253. That charge's energies and levels are those of the open vacancy with the passivant beside it. In HSE06's charge +3 the passivant has left the vacancy's neighbours, and bonds only to N253. That charge's energies and levels are those of the open vacancy with the passivant beside it. In HSE06's charge +2 the passivant has left the vacancy's neighbours, and bonds only to N243. That charge's energies and levels are those of the open vacancy with the passivant beside it. In HSE06's charge +1 the passivant has left the vacancy's neighbours, and bonds only to N253. The vacancy has itself moved or spread, so that charge's energies and levels include a rearrangement. In HSE06's charge 0 the passivant has left the vacancy's neighbours, and bonds only to N253. The vacancy has itself moved or spread, so that charge's energies and levels include a rearrangement. In HSE06's charge −1 the passivant has left the vacancy's neighbours, and bonds only to N253. The vacancy has itself moved or spread, so that charge's energies and levels include a rearrangement. In HSE06's charge −2 the passivant has left the vacancy's neighbours, and bonds only to N253. The vacancy has itself moved or spread, so that charge's energies and levels include a rearrangement. Bare: In HSE06's charge −1 and −3 the form given has rebonded, so that the defect left the site at which it was made, or spread into the glass. A level to a charge that stayed includes that rearrangement, which needn't be undone when the carrier returns. With the passivant: In HSE06's charge +1, 0, −1 and −2 the form given has rebonded, so that the defect left the site at which it was made, or spread into the glass. A level to a charge that stayed includes that rearrangement, which needn't be undone when the carrier returns.", "HSE06": 3.39, "HISS": 3.87, "TASK": 3.07, "r²SCAN": 2.74}, {"member": "at a depth of 3.9 Å (N104, which was bonded to four Ga)", "note": "In HSE06's charge +2 the passivant is beyond a covalent bond's length from every atom of the stack.", "HSE06": 3.71, "HISS": 4.25, "TASK": 3.39, "r²SCAN": 3.06}, {"member": "at a depth of 6.5 Å (N71, which was bonded to four Ga)", "note": "In HSE06's charge +2 the passivant is beyond a covalent bond's length from every atom of the stack.", "HSE06": 3.7, "HISS": 4.26, "TASK": 3.39, "r²SCAN": 3.04}], "agreement": {"margin": 0.05, "HISS against HSE06": {"on_each_member's_sign": {"agree": 3, "disagree": 0}, "on_each_pair's_order": {"agree": 2, "disagree": 0, "too_close_to_tell": 1}, "mean_difference": 0.527, "mean_absolute_difference_as_percent_of_the_mean_size": 14.6, "mean_absolute_difference_in_changes_between_members_as_percent_of_their_mean_size": 25.0}, "TASK against HSE06": {"on_each_member's_sign": {"agree": 3, "disagree": 0}, "on_each_pair's_order": {"agree": 2, "disagree": 0, "too_close_to_tell": 1}, "mean_difference": -0.317, "mean_absolute_difference_as_percent_of_the_mean_size": 8.8, "mean_absolute_difference_in_changes_between_members_as_percent_of_their_mean_size": 3.1}, "r²SCAN against HSE06": {"on_each_member's_sign": {"agree": 3, "disagree": 0}, "on_each_pair's_order": {"agree": 2, "disagree": 0, "too_close_to_tell": 1}, "mean_difference": -0.653, "mean_absolute_difference_as_percent_of_the_mean_size": 18.1, "mean_absolute_difference_in_changes_between_members_as_percent_of_their_mean_size": 3.1}}}, {"quantity": "the level +2/0 with the passivant, in eV over the valence edge of GaN", "methods_and_checks": ["Plane-wave PAW DFT, with waves that fade out about a cutoff of 510 eV and end at 561, the one k-point (¼, ¼, ¼) and 0.01 eV of Gaussian smearing. The meta-GGA r²SCAN and the screened hybrid HSE06 each relaxed all the atoms, at a fixed lattice. The learned potential PET-MAD proposed the forms. Each defect is in its lowest held charge, and a group such as OH is whole unless a note says otherwise. A layer's band edges are calculated apart, in the same functional on a k-mesh, and lined up by the potential at its inner atoms. They are the bulk material's, and lack a thin layer's confinement, though a monolayer's are those of the lone sheet. A crystal's have r²SCAN's shift from spin–orbit coupling, which nothing else has, and a glass's lie in the tails of its bands. Against 10 measured activation energies of H₂'s reaction with dangling bonds and of the H's loss, with zero-point terms, HSE06 was 0.35 eV off on average (16% of their size). That missed our marks, but beat predicting no change between like cases. The others' mean misses were: HISS 0.36 eV (17%), r²SCAN 0.39 eV (18%). At the Si and Ge of a channel, its barriers counted from H₂ in the gas were on average 0.33 eV too low (21%), and its energies to free an H atom 0.48 eV too high (18%). Some of the measured barriers count from H₂ dissolved in the oxide, which could move that first error by 0.1 eV (6%) either way. Those are all in Si, SiGe, SiC or SiO₂, and no other material's, passivant's or step's energy was checked. r²SCAN's anharmonic X–H stretches were on average 2.6% from 12 measured ones, some of them on free surfaces. That failed our check, as it did no better between like cases than predicting no change. Against 10 measured levels of dangling bonds at Si and SiC under SiO₂, HSE06 was 0.58 eV off on average (28% of the gap). That failed our check, as it did no better between like cases than predicting no change. On Si its +1/0 levels were on average 0.31 eV too low (28%), and its 0/−1 levels 0.13 eV too high (12%). On SiC those of a C adatom over a second-layer C, which may not be the measured centre, were 2.01 eV too high (62%). On the hollow site, which was tried afterwards, its +1/0 level was 0.43 eV too low (13%), and its 0/−1 level 0.92 eV too high (28%). Against 46 measured levels of main-group defects in bulk crystals, placed in the middle of such stacks' channels, HSE06 gave a value for 43, and was 0.13 eV off on average (7% of the gap). That missed our marks, but beat predicting no change between like cases. Against 24 measured levels of transition metals placed likewise, HSE06 was 0.18 eV off on average (13% of the gap). That passed our check. Against 9 measured levels in insulators, which are less surely assigned, HSE06 gave a value for 7, and was 0.54 eV off on average (8% of the insulator's calculated gap), mostly too low. That missed our marks, but beat predicting no change between like cases. Against 36 measured valence offsets at insulators, HSE06 was 0.73 eV off on average (36% of their size), mostly too low. That missed our marks, but beat predicting no change between like cases. HSE06's isotropic hyperfine couplings were a median of 22% from 9 measured ones. That missed our marks, but beat predicting no change between like cases. For Si₃N₄ on the polar faces of GaN, the HSE06 barrier for holes from amorphous Si₃N₄ into GaN, at its (0001) face, is 0.10 eV (23%) over the median of 4 laboratories' measurements, which span 1.6 eV. For Si₃N₄ on the polar faces of GaN, the HSE06 barrier for holes from GaN into amorphous Si₃N₄, at its (000-1) face, is 0.51 eV (11% of the latter layer's calculated gap) under the median of 2 laboratories' measurements. At the nitride's K centre (a dangling bond on Si with three N behind it), HSE06 had the neutral's spin on that Si, as measured, at 6 of 6 sites, and the measured negative U at 2 of 6 sites (with no value at 1). The mean of its two levels was 1.22 eV too low (27% of the gap). This is no independent check. "], "members": [{"member": "at a depth of 3.9 Å (N104, which was bonded to four Ga)", "note": "In HSE06's charge +2 the passivant is beyond a covalent bond's length from every atom of the stack.", "HSE06": 2.07, "HISS": 2.55, "TASK": 1.64, "r²SCAN": 1.48}, {"member": "at a depth of 6.5 Å (N71, which was bonded to four Ga)", "note": "In HSE06's charge +2 the passivant is beyond a covalent bond's length from every atom of the stack.", "HSE06": 2.2, "HISS": 2.65, "TASK": 1.76, "r²SCAN": 1.6}], "agreement": {"margin": 0.05, "HISS against HSE06": {"on_each_member's_sign": {"agree": 2, "disagree": 0}, "on_each_pair's_order": {"agree": 1, "disagree": 0}, "mean_difference": 0.465, "mean_absolute_difference_as_percent_of_the_mean_size": 21.8, "mean_absolute_difference_in_changes_between_members_as_percent_of_their_mean_size": 23.1}, "TASK against HSE06": {"on_each_member's_sign": {"agree": 2, "disagree": 0}, "on_each_pair's_order": {"agree": 1, "disagree": 0}, "mean_difference": -0.435, "mean_absolute_difference_as_percent_of_the_mean_size": 20.4, "mean_absolute_difference_in_changes_between_members_as_percent_of_their_mean_size": 7.7}, "r²SCAN against HSE06": {"on_each_member's_sign": {"agree": 2, "disagree": 0}, "on_each_pair's_order": {"agree": 1, "disagree": 0}, "mean_difference": -0.595, "mean_absolute_difference_as_percent_of_the_mean_size": 27.9, "mean_absolute_difference_in_changes_between_members_as_percent_of_their_mean_size": 7.7}}}]}